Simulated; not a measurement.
{"formula": "Mg8AgZn2", "space_group": "C2/m", "property": "surface energy and work function", "of": {"face": "(1 0 0)", "terminations": ["half a plane of Mg, with Mg at 1.12 Å and Ag at 1.46 Å beneath it as cut", "half a plane of Mg, with Mg at 0.91 Å and MgZn at 1.11 Å beneath it as cut"]}, "method": {"name": "r²SCAN on a slab", "program": "dft", "known_error": "In our r²SCAN tests, work functions were 0.2 eV too low on average and up to 0.7 (37 faces of 16 crystals), and five elements' mean surface energies within 21% of measurement; compounds' are untested."}, "notes": ["The surface stress is rough: in our test on one face of a metal, it went from 0.8 to 1.9 N/m with the mesh and the thickness.", "The cut leaves half of one plane on each side, and a face that ends in a whole plane can have very different values.", "The slab's two sides differ, so its energy and stress are their means, and any pair of numbers is in the order of the terminations.", "The slab is bare and stoichiometric. A learned potential (PET-OMat) chose its cut and starting positions, from which r²SCAN relaxed it, with its middle held. A reconstruction may have been missed, and no other thickness was tried."], "structure": {"cell": {"a": 15.332, "b": 4.604, "c": 6.806, "beta": 114.16}, "sites": [["Mg", "4i", 0.1041, 0, 0.4474], ["Mg", "4i", 0.1689, 0, 0.9287], ["Mg", "4i", 0.3185, 0, 0.7443], ["Mg", "4i", 0.4763, 0, 0.2357], ["Ag", "2a", 0, 0, 0], ["Zn", "4i", 0.3151, 0, 0.3303]], "relaxed_in": "r²SCAN", "starting_structure": "a calculated one from the Alexandria database", "slab": {"atoms": 44, "thickness_A": 14.0, "surface_cell": {"a": 6.81, "b": 9.21, "gamma": 90.0}}}, "values": {"mean_surface_energy_J_per_m2": 0.78, "work_function_eV": [3.82, 3.74], "mean_tensile_surface_stress_averaged_over_directions_N_per_m": 0.9, "outer_atoms_move_out_from_slab_middle_A": [{"Mg": -0.76}, {"Mg": -0.35}]}, "ground_state": {"method": "r²SCAN", "program": "dft", "energy_above_hull_meV_per_atom": 34, "magnetic_order": "none"}, "notes_on_the_results": {"notes": ["The cut breaks 23.9 Mg–Mg (2.98 to 3.55 Å), 11.2 Mg–Ag (2.80 to 3.48 Å) and 9.6 Mg–Zn (2.75 to 3.35 Å) bonds per nm², for the two new faces together.", "Another cut of this face gives 0.79 J/m², as the mean of its two sides.", "Another cut of this face gives 0.87 J/m²."]}, "run_times": {"this_property": ["The learned potential PET-OMat, first guess at the structure, which DFT may not use (11 atoms): 9 s on 4 vCPUs (AMD EPYC).", "The learned potential PET-OMat, screening and relaxations of candidate slabs, 3 runs (at most 112 atoms): from 2.4 min (1 face) to 10 min (16 faces) on 16 vCPUs (AMD EPYC), summing to 15 min.", "r²SCAN relaxation in a fixed cell, 5 runs (cell with vacuum): from 32 s (22 atoms, 48 k-points, 4 steps) to 3.7 min (44 atoms, 24 k-points, 4 steps) on 16 vCPUs, summing to 8.1 min.", "r²SCAN single point, 9 runs: from 19 s (11 atoms, 960 k-points) to 2.1 min (11 atoms, 1,092 k-points) on 16 vCPUs, summing to 11 min.", "Together these used 9.1 vCPU-hours.", "These runs were for 5 cuts of its faces together."]}}